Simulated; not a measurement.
{"formula": "Lu3TaO7", "space_group": "C222_1", "property": "effective masses", "method": {"name": "r²SCAN without spin–orbit coupling or phonons, as the bare bands' conductivity masses, averaged over each edge's carriers at 300 K", "program": "The DFT code and BoltzTraP2 26.3.1", "known_error": "In our tests against HSE06 with spin–orbit coupling, r²SCAN's mean masses were 8% off for the electrons of 12 semiconductors and 13% off for the holes of nine, which were mostly too light."}, "notes": ["A carrier's mass is the harmonic mean over directions.", "The distance to the next band is the least at one k-point, among the states within 0.1 eV of the edge.", "Spin–orbit coupling on its heavy atoms can change the masses markedly.", "r²SCAN puts lutetium's filled 4f level too high, so it may form the valence top here or mix into it, where a real crystal's doesn't.", "Coordinates of k are in the reciprocal axes of the conventional cell.", "The remaining notes are on the crystal's structure and ground state.", "In a wide-gap oxide of Ti, V, Nb, Ta, Mo or W, the gap in r²SCAN is typically 0 to 15% below the measured edge of absorption, by our tests.", "With spin–orbit coupling a gap in r²SCAN is usually too narrow, so it needn't be nearer the real one than the gap without."], "structure": {"cell": {"a": 7.437, "b": 10.325, "c": 7.306}, "sites": [["Lu", "4a", 0.0393, 0, 0], ["Lu", "8c", 0.2321, 0.2675, 0.7595], ["Ta", "4a", 0.5028, 0, 0], ["O", "4b", 0, 0.1291, 0.25], ["O", "4b", 0, 0.5727, 0.25], ["O", "4b", 0, 0.8596, 0.25], ["O", "8c", 0.1794, 0.3698, 0.0477], ["O", "8c", 0.2075, 0.3763, 0.475]], "relaxed_in": "r²SCAN", "starting_structure": "a calculated one from the Materials Project"}, "values": {"electron_mass_mₑ": 1.7, "electron_masses_by_direction_mₑ": {"along c": 0.89, "along b": 2.9, "along a": 4.0}, "electron_density_of_states_mass_mₑ": 1.9, "effective_density_of_conduction_states_at_300_K_per_cm3": 6.4e+19, "conduction_bottom_at": "Γ", "distance_to_the_next_conduction_band_eV": 0.08, "hole_mass_mₑ": 1.9, "hole_masses_by_direction_mₑ": {"along a": 1.2, "along b": 2.5, "along c": 3.2}, "hole_density_of_states_mass_mₑ": 2.0, "effective_density_of_valence_states_at_300_K_per_cm3": 7.2e+19, "valence_top_at": "zone-boundary point k = (0, 1, 0)", "distance_to_the_next_valence_band_eV": 0.05}, "ground_state": {"method": "r²SCAN", "program": "dft", "energy_above_hull_meV_per_atom": 14, "magnetic_order": "none"}, "notes_on_the_results": {"notes": ["The remaining notes are on the crystal's structure and ground state.", "Another structure of this formula, one built by analogy with a form of Er₃TaO₇, in space group P-1, lies 6 meV per atom below the crystal."]}, "run_times": {"this_property": ["r²SCAN single point with band energies, 5 runs (22 atoms, 36 k-points): from 14 s (bands at 42 k-points) to 61 s (bands at 320 k-points) on 16 vCPUs (AMD EPYC), summing to 3.6 min.", "BoltzTraP2, band interpolation and Boltzmann transport (22 atoms, 7 bands, 464 irreducible k-points): 8 s on 4 vCPUs (AMD EPYC).", "Together these used 59 vCPU-minutes."]}}